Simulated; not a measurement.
{"step": "CH2CHCH* → C2H2* + CH2*", "face": "IrSi(011)", "about": "Part of a network of reactions for the thermal atomic layer deposition of IrSi on itself. The slab was cut from the crystal at rev-vdW-DF2's lattice (a = 5.556, b = 3.295, c = 6.265 Å), and is 7.4 Å thick, with its lowest 50% of atoms held and Si outermost. In rev-vdW-DF2 it had the lowest surface energy, by only 1 to 3%, of 38 endings of 9 low-index faces that aren't polar, each in its smallest cell, at chemical potentials midway between those of the film's equilibria with its two neighbouring solids. In rev-vdW-DF2's tests of this slab with Cl, CO and an adatom, a finer k-mesh than the energies' moved an energy of adsorption by up to 0.03 eV (1.6%), and more held layers by 0.07 eV (4.1%), where the percentages are of those energies' mean size.", "method": "Plane-wave PAW DFT in our DFT code. rev-vdW-DF2 made the structures and vibrations, from starts that learned potentials proposed, and r²SCAN+rVV10, optB88-vdW and RPBE are single points on those structures. optB88-vdW is close kin to rev-vdW-DF2, so their agreement shows little, and RPBE has no dispersion, so it binds large fragments too weakly. A star marks what is adsorbed. Each fragment is alone in its cell on a clean face, where a film that grows is crowded and rough. Energies are electronic, with no zero-point energy unless they say so. The slab is Ir48Si48, with its lowest 48 atoms held, in a cell of 1.57 nm² by 22.5 Å, with a dipole correction. Its k-mesh is 2×2 shifted for structures and 2×2 shifted for energies, which are extrapolated from a Gaussian smearing of 0.2 eV. Each energy had a search for lower electronic states. rev-vdW-DF2's also tested for a magnet, and the other methods have spin only where it found one. Wavenumbers are with the slab held still, so by the reduced mass the stretch of a bond to one of its atoms is too low, by up to about half where that atom is much the lighter. Reactants and products are each at their lowest found, and apart, from runs that aren't among those timed here. Atoms count as bonded within 1.22 times the sum of their covalent radii plus 0.1 Å, and hollows of different stacking aren't told apart.", "search": "The learned potential PET-MAD began 18 scans and 40 guesses with the bonds half made, and refined the lowest, which it also tried at 24 other places. Another learned potential climbed from 32 copies of the lowest tops. DFT tried 2 of the lowest paths, and a lower one may exist. Moves between sites and conformers are taken to be faster than the step. One calculator jumped between all these structures, which is the likely cause of any warning on its trajectory's energy.", "known_errors": ["Against 15 barriers of small molecules on Ru, Rh, Ir and NiAl, derived from measurements (three are those of functionals that match molecular beams, one of them RPBE), the mean absolute error was 0.41 eV (46% of the mean size) in rev-vdW-DF2, 0.50 (55%) in r²SCAN+rVV10, 0.35 (39%) in optB88-vdW and 0.16 (18%) in RPBE. On average rev-vdW-DF2 put the 7 from the gas 0.56 eV (77%) too low, the 5 splittings on the surface 0.29 eV (31%) too low and the 3 recombinations 0.28 eV (22%) too high. In rev-vdW-DF2, 29 differences between them of over 0.2 eV (0.87 on average) were 58% off, and 86% had the right sign. So rev-vdW-DF2 missed our pass mark (0.2 eV and 25%, with differences under 50% off and 85% right in sign). RPBE met it. Trends between faces are barely tested. No measured case had a halogen, a precursor or a large ligand, or was on Mo or a silicide.", "A random 162 steps were searched again on PET-MAD alone, about three times as hard and from another seed. In rev-vdW-DF2 its top was over 0.1 eV lower (about 14% of a typical barrier) in 24, and that much higher in 11. Only 10 of the lower ones were converged saddles that lead to the products, and those were at most 0.5 eV lower.", "As a test of the program alone, VASP made r²SCAN+rVV10 single points on the same structures for 1099 steps of smaller fragments without spin. Its barriers differed from our DFT code's by a mean 0.004 eV (0.6% of their mean size), and by at most 0.03."], "outcome": "The top is a saddle that was converged on DFT's forces, with a negative curvature along its mode. DFT relaxations from its two sides gave the structures before and after it. Those could stop at 0.05 eV/Å, so either may be a shelf and no true minimum.", "top_above_the_reactants_eV": {"rev-vdW-DF2": 1.49, "r²SCAN+rVV10": 1.6, "optB88-vdW": 1.57, "RPBE": 1.59, "range": "0.11 eV, 7% of their mean size (0.11 eV without RPBE)"}, "reaction_energy_eV": {"rev-vdW-DF2": 0.6, "r²SCAN+rVV10": 0.43, "optB88-vdW": 0.73, "RPBE": 0.72, "range": "0.30 eV, 48% of their mean size (0.30 eV without RPBE)", "signs": "agree"}, "rates": {"about": "By transition-state theory, at kT/h over the highest in free energy of the top and the two sides, with no tunnelling, diffusion or count of equivalent paths. Where two fragments meet, a constant is per site, and is to be multiplied by both coverages. The adsorbate's atoms vibrate harmonically on a rigid slab, with imaginary modes and those under 50 cm⁻¹ raised to that, which understates the entropy of what is loosely bound.", "°C": [200, 300, 400], "forward": {"rev-vdW-DF2_zero_point_change_to_the_top_eV": -0.09, "rev-vdW-DF2_prefactor_over_the_top_at_300_°C_per_s": "5.6e+12", "log10_rate_constant_per_s": {"rev-vdW-DF2": [-2.2, 0.5, 2.4], "r²SCAN+rVV10": [-3.3, -0.5, 1.5], "optB88-vdW": [-3.1, -0.3, 1.7], "RPBE": [-3.2, -0.4, 1.6], "range": [1.1, 1.0, 0.9], "range_without_RPBE": [1.1, 1.0, 0.9]}}, "backward": {"rev-vdW-DF2_zero_point_change_to_the_top_eV": -0.04, "rev-vdW-DF2_prefactor_over_the_top_at_300_°C_per_s": "7.0e+12", "log10_rate_constant_per_s": {"rev-vdW-DF2": [3.8, 5.4, 6.5], "r²SCAN+rVV10": [0.7, 2.9, 4.4], "optB88-vdW": [4.2, 5.8, 6.8], "RPBE": [4.0, 5.5, 6.7], "range": [3.5, 2.9, 2.4], "range_without_RPBE": [3.5, 2.9, 2.4]}}}, "in_rev-vdW-DF2": {"apart": {"CH2CHCH*": "C to 1 Ir and 1 Si; C to 1 Ir; C to 1 Si", "CH2*": "C to 1 Ir and 1 Si", "C2H2*": "C to 1 Ir and 1 Si (×2)"}, "along_the_path": {"before": {"eV_against_the_top_on_the_structures_mesh": -1.08, "parting_C3–C5_Å": 1.41, "bonded": "C to 1 Ir and 1 Si; C to 1 Ir (×2)"}, "top": {"eV_against_the_top_on_the_structures_mesh": 0.0, "parting_C3–C5_Å": 2.02, "bonded": "C to 1 Ir and 1 Si (×2); C to 1 Ir"}, "after": {"eV_against_the_top_on_the_structures_mesh": -0.19, "parting_C3–C5_Å": 2.53, "bonded": "C to 1 Ir and 1 Si (×2); C to 1 Ir"}}, "at_the_top": {"bonds_to_the_slab_Å": {"C1–Si(s)": [1.94], "C1–Ir(s)": [2.17], "C3–Ir(s)": [2.03], "C5–Si(s)": [1.93], "C5–Ir(s)": [2.21]}, "own_bonds_Å": {"C1–H2": 1.1, "C1–C3": 1.43, "C3–H4": 1.1, "C5–H6": 1.09, "C5–H7": 1.1}, "bader_charge_e": -1.32, "bader_charges_e": {"C1": -0.68, "H2": 0.04, "C3": -0.12, "H4": 0.06, "C5": -0.74, "H6": 0.05, "H7": 0.07}, "work_function_eV": {"clean": 4.95, "with_it": 4.62}, "d_band_centre_of_the_bonded_atoms_when_clean_eV": -2.11, "largest_move_of_a_slab_atom_Å": 0.32, "wavenumbers_cm-1": "338i 218 267 347 449 497 557 606 736 751 792 919 927 1062 1157 1170 1317 2973 2979 3006 3088", "structure_Å": "C1 0.00 0.00 1.14; H2 0.73 0.08 1.96; C3 -1.30 0.56 1.33; H4 -1.90 0.30 2.21; C5 -1.41 2.58 1.49; H6 -2.07 2.57 2.36; H7 -0.34 2.65 1.71; Ir(s) 0.57 0.57 -0.87; Si(s) 0.26 -1.65 0.16; Ir(s) -2.05 1.48 -0.32; Si(s) -1.83 3.91 0.16"}}, "run_times": ["a search for a fragment's poses with the learned potential PET-MAD (103 atoms): 327 s on 16 vCPUs (AMD EPYC).", "a search for a step's saddles with the learned potential PET-MAD (103 atoms): 786 s on 16 vCPUs (AMD EPYC).", "rev-vdW-DF2 search for a saddle and its ends in our DFT code, with the learned potential PET-MAD choosing the steps (103 atoms): 1,086 s on 16 vCPUs (Intel Xeon).", "rev-vdW-DF2 relaxation of a slab in our DFT code (96 atoms): 55 s on 16 vCPUs (AMD EPYC).", "rev-vdW-DF2 single point on a slab in our DFT code, with a search for lower electronic states, 3 runs (96 to 103 atoms): 24 to 252 s each on 16 vCPUs (AMD EPYC).", "r²SCAN+rVV10 single point on a slab in our DFT code, with a search for lower electronic states, 2 runs (96 to 103 atoms): 116 to 126 s each on 16 vCPUs (AMD EPYC).", "optB88-vdW single point on a slab in our DFT code, with a search for lower electronic states, 2 runs (96 to 103 atoms): 24 to 38 s each on 16 vCPUs (AMD EPYC).", "RPBE single point on a slab in our DFT code, with a search for lower electronic states, 2 runs (96 to 103 atoms): 22 to 28 s each on 16 vCPUs (AMD EPYC).", "searches for saddles and their ends with a learned potential, and not DFT (103 atoms): 16 s on one shared H100.", "rev-vdW-DF2 force constants of an adsorbate by finite differences in our DFT code, 2 runs (103 atoms): 992 to 1,652 s each on 16 vCPUs (Intel Xeon)."]}